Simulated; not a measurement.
{"material": "VPd₂ on 4H-SiC(0001)", "family": "contacts to silicon carbide", "design": {"semiconductor": "4H-SiC", "face": "(0001)", "contact": "VPd2"}, "name": "VPd₂ on 4H-SiC(0001)", "semiconductor": "4H-SiC", "semiconductor_face": "(0001)", "contact": "VPd2", "contact_structure": "relaxed from COD 1523676", "contact_space_group": "Immm", "spin": "none, so any magnetic order is left out", "terminating_element": null, "segregated_element": null, "method": "Periodic cells of alternating semiconductor and contact, each with two interfaces and its own orientation of the contact, which takes the strain. The learned potential PET-MAD chose each cell's endings and arrangement. Our DFT code then relaxed all but the semiconductor's middle in r²SCAN (PAW, 480 eV). A barrier joins r²SCAN's Fermi level to the bulk's HSE06 band edges through the electrostatic potential in that middle, with spin–orbit coupling in the valence edge. It is the named face's, and the interface energy is the mean of that face's and the opposite one's. The interface energy is against the bulk semiconductor and the strained contact, whose strain energy is the learned potential's, at the chemical potentials given, which are in the middle of any range that is left free, and against the pure element for any added atoms. That with no reservoir has each cell at the potentials that favour it least, of those that the two crystals allow. A relaxation has settled once its forces are under 0.12 eV/Å and the next step promises under 0.03 eV, or once they are under 0.35 eV/Å and two steps have gained under 0.03 eV.", "check_against_measurements": {"summary": "This method failed its comparison with measurements on such contacts. Against 8 published barriers of cleanly laid or reacted contacts on bare 6H-SiC, it was 0.39 eV off (root mean square), and 0.18 eV too high on average. Seven more, on oxygen-covered 3C-SiC, were 0.71 eV too low. Over all 15, the difference between two contacts was 0.51 eV off, which is worse than the 0.41 eV of predicting none, and had the right sign in only 12 of 23 pairs that differ by 0.2 eV or more. Most compounds, and interface energies, are unchecked. The calculated gaps are 0.11 to 0.14 eV under the measured ones in Hara's thesis (Kyoto University). So these values are this method's, and aren't known to be a real contact's.", "properties": {}}, "notes": ["on this polar face the barrier is rough, as the potential's slope in the semiconductor's middle is followed in a straight line to the face", "every interface is clean and at 0 K; the search lets the outer 3 to 4 Å of each crystal mix, which for a reactive metal can take up most or all of the contact, as that may be only 11 Å thick", "the search is short and can miss the lowest arrangement, and the barriers have no image lowering or band bending", "the k-mesh is shifted to leave out the zone's centre, so states at a band's very edge aren't sampled; a negative barrier means that the Fermi level lies in the band, and its size is rough", "VASP supplied the band edges' small steps from the k-mesh to the true extrema, and the spin–orbit shift", "the search could add or remove outer atoms, so the element that meets the contact needn't be the one that usually ends this face"], "caution": "Some of these results are doubtful; see the notes after them.", "electron_barrier_eV": 1.37, "hole_barrier_eV": 1.76, "hse06_band_gap_eV": 3.14, "interface_energy_J_per_m2": 1.15, "interface_energy_with_no_reservoir_J_per_m2": 1.82, "values_are": "means over the cells", "cells_without_a_result": 0, "barrier_standard_error_eV": 0.14, "barrier_standard_error_is": "from the 0.27 eV by which such a contact's cells usually scatter", "chemical_potentials_against_the_elements_eV": {"Si": -0.36, "C": -0.36, "V": -0.42, "Pd": -0.21}, "cells": [{"contact_face": "(110)", "contact_strains_percent": [1.1, -1.5], "area_angstrom2": 57.4, "formula": "C63Pd36Si71V15", "electron_barrier_eV": 1.58, "hole_barrier_eV": 1.56, "interface_energy_J_per_m2": 1.11, "rough_electron_barrier_at_the_opposite_face_eV": 1.54, "k_mesh": [4, 4, 1], "largest_force_eV_per_angstrom": 0.104, "relaxation_settled": true, "thickest_mixed_layer_angstrom": 2.0, "contact_atoms": 51, "contact_atoms_over_3.6_angstrom_from_the_semiconductors": 29, "structure_from_the_learned_potential": {"lattice_angstrom": [[-1.538, 7.991, 0.0], [-6.152, -5.327, 0.0], [1.2, 1.78, 37.814]], "species": ["V", "V", "V", "Pd", "Pd", "Pd", "Pd", "Pd", "Pd", "Si", "Pd", "V", "Pd", "Pd", "Pd", "Pd", "Pd", "Si", "Si", "Si", "Si", "Si", "Si", "C", "C", "C", "C", "C", "C", "C", "Si", "Si", "Si", "Si", "Si", "Si", "Si", "C", "C", "C", "C", "C", "C", "C", "Si", "Si", "Si", "Si", "Si", "Si", "Si", "C", "C", "C", "C", "C", "C", "C", "Si", "Si", "Si", "Si", "Si", "Si", "Si", "C", "C", "C", "C", "C", "C", "C", "Si", "Si", "Si", "Si", "Si", "Si", "Si", "C", "C", "C", "C", "C", "C", "C", "Si", "Si", "Si", "Si", "Si", "Si", "Si", "C", "C", "C", "C", "C", "C", "C", "Si", "Si", "Si", "Si", "Si", "Si", "Si", "C", "C", "C", "C", "C", "C", "C", "Si", "Si", "Si", "Si", "Si", "Si", "Si", "C", "C", "C", "C", "C", "C", "C", "Si", "Si", "Si", "Si", "Si", "Si", "Si", "C", "C", "C", "C", "C", "C", "C", "Si", "Si", "Si", "Si", "Si", "Si", "Si", "Pd", "Pd", "V", "Pd", "Pd", "Pd", "Pd", "Si", "V", "Pd", "Pd", "Pd", "Pd", "Pd", "Pd", "V", "V", "V", "V", "V", "V", "Pd", "Pd", "Pd", "Pd", "Pd", "Pd", "V", "V", "V", "Pd", "Pd", "Pd", "Pd", "Pd", "Pd"], "cartesian_positions_angstrom": [[-5.856, -3.884, -16.466], [-2.838, 4.954, -16.287], [-4.389, 0.619, -16.228], [-6.979, 1.482, -16.362], [-2.258, 2.406, -16.17], [-3.871, -2.118, -16.074], [-6.382, -1.144, -16.102], [-4.884, 3.229, -16.126], [-1.908, -0.233, -16.073], [-2.213, 6.526, -14.448], [-5.937, -3.264, -14.028], [-4.41, 4.692, -13.988], [-5.911, 1.843, -13.906], [-3.141, 1.73, -13.718], [-4.588, -0.774, -13.694], [-1.63, 4.172, -13.686], [-0.464, -0.19, -12.444], [-4.615, 2.928, -12.3], [-6.317, 0.14, -12.327], [-4.448, -2.738, -12.275], [-1.369, 2.267, -12.257], [-2.847, -0.108, -12.248], [-3.038, 5.534, -12.201], [-6.166, 0.016, -10.443], [-4.613, 2.683, -10.426], [-4.607, -2.67, -10.403], [-1.519, 2.633, -10.408], [-3.085, -0.02, -10.377], [-3.069, 5.331, -10.34], [-0.026, 0.005, -10.313], [-6.182, 1.801, -9.8], [-3.077, 1.768, -9.79], [-4.628, -0.884, -9.796], [-1.53, 4.422, -9.791], [-6.142, -3.584, -9.754], [-4.608, 4.445, -9.746], [-1.521, -0.873, -9.709], [-3.077, 1.776, -7.895], [-4.622, -0.888, -7.898], [-1.531, 4.432, -7.895], [-6.146, 1.772, -7.892], [-4.617, 4.437, -7.87], [-6.146, -3.546, -7.864], [-1.549, -0.892, -7.838], [-4.615, 0.887, -7.254], [-1.534, 6.212, -7.247], [-3.072, 3.549, -7.248], [-6.153, 3.544, -7.239], [-1.537, 0.89, -7.237], [-6.15, -1.776, -7.241], [-3.086, -1.776, -7.235], [-1.538, 0.891, -5.347], [-3.074, 3.551, -5.355], [-6.15, -1.773, -5.349], [-1.536, 6.212, -5.353], [-3.082, -1.777, -5.346], [-4.611, 0.887, -5.357], [-6.151, 3.548, -5.348], [-6.151, -3.551, -4.724], [-1.537, 4.439, -4.724], [-4.615, -0.886, -4.722], [-6.151, 1.772, -4.725], [-1.538, -0.889, -4.727], [-3.075, 1.776, -4.725], [-4.614, 4.437, -4.724], [-6.152, -3.552, -2.836], [-1.538, 4.44, -2.836], [-4.614, -0.888, -2.836], [-6.152, 1.776, -2.836], [-1.538, -0.888, -2.836], [-3.076, 1.776, -2.836], [-4.614, 4.44, -2.836], [-4.614, -2.664, -2.205], [-6.152, 0.0, -2.205], [-3.076, 0.0, -2.205], [-4.614, 2.664, -2.205], [0.0, 0.0, -2.205], [-1.538, 2.664, -2.205], [-3.076, 5.327, -2.205], [-4.614, -2.664, -0.312], [-6.152, 0.0, -0.312], [-3.076, 0.0, -0.312], [-4.614, 2.664, -0.312], [0.0, 0.0, -0.312], [-1.538, 2.664, -0.312], [-3.076, 5.327, -0.312], [-6.152, -3.552, 0.312], [-1.538, 4.44, 0.312], [-4.614, -0.888, 0.312], [-6.152, 1.776, 0.312], [-1.538, -0.888, 0.312], [-3.076, 1.776, 0.312], [-4.614, 4.44, 0.312], [-6.152, -3.552, 2.199], [-1.538, 4.44, 2.199], [-4.614, -0.888, 2.199], [-6.152, 1.776, 2.199], [-1.538, -0.888, 2.199], [-3.076, 1.776, 2.199], [-4.614, 4.44, 2.199], [-1.538, 0.888, 2.83], [-3.076, 3.552, 2.83], [-6.152, -1.776, 2.83], [-1.538, 6.215, 2.83], [-3.076, -1.776, 2.83], [-4.614, 0.888, 2.83], [-6.152, 3.552, 2.83], [-1.535, 0.892, 4.727], [-3.076, 3.551, 4.728], [-6.152, -1.774, 4.728], [-1.538, 6.212, 4.728], [-3.075, -1.774, 4.723], [-4.609, 0.892, 4.73], [-6.156, 3.556, 4.729], [-6.156, -3.545, 5.358], [-1.539, 4.433, 5.356], [-4.612, -0.887, 5.347], [-6.152, 1.777, 5.343], [-1.537, -0.886, 5.345], [-3.068, 1.778, 5.357], [-4.615, 4.442, 5.346], [-6.153, 1.778, 7.226], [-1.536, -0.883, 7.23], [-4.615, 4.442, 7.233], [-4.611, -0.889, 7.235], [-1.538, 4.431, 7.257], [-3.064, 1.779, 7.26], [-6.161, -3.541, 7.262], [-4.615, 2.663, 7.852], [-6.147, 0.002, 7.854], [-3.076, 5.336, 7.856], [-7.689, 2.666, 7.861], [-3.075, -0.005, 7.868], [-4.612, -2.663, 7.871], [-1.541, 2.667, 7.924], [-4.619, 2.658, 9.737], [-6.145, 0.005, 9.74], [-3.072, 5.349, 9.743], [-7.689, 2.672, 9.753], [-3.084, -0.01, 9.765], [-4.608, -2.673, 9.776], [-1.551, 2.672, 9.924], [-4.586, 4.429, 10.373], [-6.158, 1.775, 10.378], [-4.624, -0.896, 10.414], [-1.531, -0.878, 10.426], [-1.529, 4.508, 10.444], [-3.134, 1.749, 10.453], [-6.128, -3.573, 10.457], [-1.116, -0.012, 12.626], [-4.274, 3.803, 12.627], [-1.492, 2.709, 12.601], [-2.045, 5.293, 12.644], [-5.519, -1.004, 12.66], [-3.562, 1.047, 12.703], [-6.172, 1.838, 12.702], [-5.153, -3.574, 12.872], [-3.092, -1.693, 13.018], [-0.472, 1.531, 14.836], [-0.987, 4.137, 14.889], [-5.091, 0.647, 14.965], [-3.519, 5.12, 14.998], [-2.511, -0.251, 15.01], [-5.579, 3.287, 14.997], [-3.023, 2.427, 14.956], [-1.512, 6.825, 14.968], [-4.569, -2.02, 15.028], [-3.112, 6.552, 17.254], [-4.615, 2.087, 17.177], [-6.161, -2.322, 17.106], [-2.044, 1.262, 17.198], [-5.142, 4.796, 17.189], [-6.701, 0.345, 17.131], [-2.555, 3.844, 17.166], [-4.103, -0.571, 17.204], [-7.206, 2.944, 17.132], [-3.101, -1.76, 19.395], [-6.197, 1.765, 19.34], [-1.602, 2.717, 19.417], [-3.63, 0.942, 19.451], [-5.249, -3.5, 19.317], [-2.103, 5.36, 19.392], [-4.13, 3.544, 19.37], [-5.685, -0.867, 19.38], [-1.069, -0.002, 19.454]]}, "structure_relaxed_in_r2scan": {"lattice_angstrom": [[-1.538, 7.991, 0.0], [-6.152, -5.327, 0.0], [1.294, 1.823, 37.78]], "species": ["V", "V", "V", "Pd", "Pd", "Pd", "Pd", "Pd", "Pd", "Si", "Pd", "V", "Pd", "Pd", "Pd", "Pd", "Pd", "Si", "Si", "Si", "Si", "Si", "Si", "C", "C", "C", "C", "C", "C", "C", "Si", "Si", "Si", "Si", "Si", "Si", "Si", "C", "C", "C", "C", "C", "C", "C", "Si", "Si", "Si", "Si", "Si", "Si", "Si", "C", "C", "C", "C", "C", "C", "C", "Si", "Si", "Si", "Si", "Si", "Si", "Si", "C", "C", "C", "C", "C", "C", "C", "Si", "Si", "Si", "Si", "Si", "Si", "Si", "C", "C", "C", "C", "C", "C", "C", "Si", "Si", "Si", "Si", "Si", "Si", "Si", "C", "C", "C", "C", "C", "C", "C", "Si", "Si", "Si", "Si", "Si", "Si", "Si", "C", "C", "C", "C", "C", "C", "C", "Si", "Si", "Si", "Si", "Si", "Si", "Si", "C", "C", "C", "C", "C", "C", "C", "Si", "Si", "Si", "Si", "Si", "Si", "Si", "C", "C", "C", "C", "C", "C", "C", "Si", "Si", "Si", "Si", "Si", "Si", "Si", "Pd", "Pd", "V", "Pd", "Pd", "Pd", "Pd", "Si", "V", "Pd", "Pd", "Pd", "Pd", "Pd", "Pd", "V", "V", "V", "V", "V", "V", "Pd", "Pd", "Pd", "Pd", "Pd", "Pd", "V", "V", "V", "Pd", "Pd", "Pd", "Pd", "Pd", "Pd"], "cartesian_positions_angstrom": [[-5.879, -3.875, -16.459], [-2.868, 4.947, -16.288], [-4.418, 0.603, -16.248], [-7.048, 1.503, -16.308], [-2.261, 2.411, -16.161], [-3.904, -2.18, -16.056], [-6.39, -1.135, -16.121], [-4.892, 3.172, -16.118], [-1.984, -0.248, -16.038], [-2.299, 6.548, -14.436], [-5.93, -3.229, -13.986], [-4.393, 4.638, -14.004], [-5.929, 1.788, -13.885], [-3.155, 1.78, -13.739], [-4.533, -0.785, -13.696], [-1.597, 4.225, -13.702], [-0.479, -0.209, -12.438], [-4.647, 2.88, -12.285], [-6.257, 0.117, -12.304], [-4.4, -2.736, -12.276], [-1.397, 2.319, -12.265], [-2.858, -0.022, -12.233], [-3.023, 5.516, -12.197], [-6.146, 0.014, -10.432], [-4.606, 2.681, -10.414], [-4.593, -2.668, -10.408], [-1.512, 2.642, -10.412], [-3.073, -0.013, -10.364], [-3.064, 5.334, -10.336], [-0.016, 0.004, -10.311], [-6.17, 1.797, -9.794], [-3.068, 1.774, -9.782], [-4.613, -0.886, -9.789], [-1.522, 4.43, -9.788], [-6.136, -3.578, -9.766], [-4.6, 4.444, -9.745], [-1.516, -0.872, -9.715], [-3.071, 1.779, -7.889], [-4.616, -0.888, -7.892], [-1.528, 4.435, -7.891], [-6.142, 1.774, -7.887], [-4.612, 4.44, -7.867], [-6.141, -3.541, -7.87], [-1.543, -0.891, -7.838], [-4.61, 0.888, -7.254], [-1.53, 6.214, -7.247], [-3.069, 3.552, -7.25], [-6.15, 3.548, -7.243], [-1.531, 0.893, -7.242], [-6.147, -1.774, -7.244], [-3.081, -1.774, -7.236], [-1.536, 0.891, -5.348], [-3.073, 3.553, -5.353], [-6.15, -1.773, -5.348], [-1.534, 6.213, -5.35], [-3.08, -1.777, -5.344], [-4.609, 0.888, -5.354], [-6.151, 3.549, -5.348], [-6.15, -3.55, -4.725], [-1.536, 4.44, -4.725], [-4.614, -0.886, -4.724], [-6.148, 1.774, -4.726], [-1.537, -0.888, -4.728], [-3.073, 1.777, -4.726], [-4.614, 4.438, -4.726], [-6.152, -3.552, -2.836], [-1.538, 4.44, -2.836], [-4.614, -0.888, -2.836], [-6.152, 1.776, -2.836], [-1.538, -0.888, -2.836], [-3.076, 1.776, -2.836], [-4.614, 4.44, -2.836], [-4.614, -2.664, -2.205], [-6.152, 0.0, -2.205], [-3.076, 0.0, -2.205], [-4.614, 2.664, -2.205], [0.0, 0.0, -2.205], [-1.538, 2.664, -2.205], [-3.076, 5.327, -2.205], [-4.614, -2.664, -0.312], [-6.152, 0.0, -0.312], [-3.076, 0.0, -0.312], [-4.614, 2.664, -0.312], [0.0, 0.0, -0.312], [-1.538, 2.664, -0.312], [-3.076, 5.327, -0.312], [-6.152, -3.552, 0.312], [-1.538, 4.44, 0.312], [-4.614, -0.888, 0.312], [-6.152, 1.776, 0.312], [-1.538, -0.888, 0.312], [-3.076, 1.776, 0.312], [-4.614, 4.44, 0.312], [-6.152, -3.552, 2.199], [-1.538, 4.44, 2.199], [-4.614, -0.888, 2.199], [-6.152, 1.776, 2.199], [-1.538, -0.888, 2.199], [-3.076, 1.776, 2.199], [-4.614, 4.44, 2.199], [-1.538, 0.888, 2.83], [-3.076, 3.552, 2.83], [-6.152, -1.776, 2.83], [-1.538, 6.215, 2.83], [-3.076, -1.776, 2.83], [-4.614, 0.888, 2.83], [-6.152, 3.552, 2.83], [-1.537, 0.89, 4.723], [-3.076, 3.55, 4.726], [-6.152, -1.774, 4.724], [-1.539, 6.212, 4.725], [-3.076, -1.775, 4.72], [-4.61, 0.89, 4.726], [-6.156, 3.555, 4.726], [-6.157, -3.544, 5.356], [-1.539, 4.434, 5.356], [-4.612, -0.889, 5.349], [-6.152, 1.776, 5.343], [-1.539, -0.886, 5.345], [-3.069, 1.777, 5.357], [-4.616, 4.441, 5.347], [-6.153, 1.776, 7.22], [-1.539, -0.882, 7.228], [-4.614, 4.442, 7.23], [-4.613, -0.891, 7.234], [-1.54, 4.432, 7.253], [-3.067, 1.776, 7.256], [-6.16, -3.539, 7.257], [-4.616, 2.661, 7.855], [-6.149, 0.001, 7.861], [-3.076, 5.338, 7.861], [-7.688, 2.668, 7.855], [-3.08, -0.007, 7.876], [-4.61, -2.665, 7.879], [-1.544, 2.668, 7.923], [-4.618, 2.651, 9.731], [-6.149, 0.002, 9.741], [-3.075, 5.345, 9.744], [-7.683, 2.669, 9.733], [-3.085, -0.019, 9.773], [-4.605, -2.678, 9.78], [-1.55, 2.669, 9.902], [-4.582, 4.418, 10.385], [-6.162, 1.772, 10.388], [-4.633, -0.899, 10.425], [-1.519, -0.877, 10.419], [-1.531, 4.502, 10.46], [-3.132, 1.748, 10.467], [-6.132, -3.579, 10.439], [-1.132, -0.022, 12.613], [-4.26, 3.815, 12.64], [-1.499, 2.674, 12.544], [-2.03, 5.285, 12.675], [-5.548, -1.05, 12.66], [-3.579, 1.008, 12.702], [-6.17, 1.864, 12.724], [-5.146, -3.63, 12.905], [-3.116, -1.709, 13.02], [-0.466, 1.521, 14.829], [-0.981, 4.119, 14.896], [-5.089, 0.622, 14.943], [-3.521, 5.106, 14.994], [-2.496, -0.265, 15.004], [-5.569, 3.268, 15.011], [-3.029, 2.398, 14.909], [-1.492, 6.828, 14.919], [-4.547, -2.02, 14.99], [-3.127, 6.541, 17.246], [-4.638, 2.086, 17.168], [-6.194, -2.311, 17.143], [-2.049, 1.26, 17.173], [-5.154, 4.801, 17.167], [-6.71, 0.342, 17.103], [-2.576, 3.84, 17.153], [-4.105, -0.568, 17.187], [-7.22, 2.948, 17.136], [-3.103, -1.743, 19.396], [-6.178, 1.792, 19.34], [-1.595, 2.743, 19.423], [-3.6, 0.961, 19.421], [-5.242, -3.469, 19.306], [-2.089, 5.382, 19.362], [-4.142, 3.575, 19.362], [-5.662, -0.829, 19.364], [-1.057, 0.014, 19.444]]}}, {"contact_face": "(001)", "contact_strains_percent": [-2.0, -4.9], "area_angstrom2": 57.4, "formula": "C56Pd50Si64V18", "electron_barrier_eV": 1.47, "hole_barrier_eV": 1.66, "interface_energy_J_per_m2": 1.04, "rough_electron_barrier_at_the_opposite_face_eV": 1.17, "k_mesh": [6, 4, 1], "largest_force_eV_per_angstrom": 0.109, "relaxation_settled": true, "thickest_mixed_layer_angstrom": 0.4, "contact_atoms": 68, "contact_atoms_over_3.6_angstrom_from_the_semiconductors": 52, "structure_from_the_learned_potential": {"lattice_angstrom": [[0.0, 5.327, 0.0], [-10.765, -2.664, 0.0], [1.527, -0.846, 39.64]], "species": ["V", "V", "V", "V", "V", "V", "Pd", "Pd", "Pd", "Pd", "Pd", "Pd", "Pd", "Pd", "Pd", "Pd", "Pd", "Pd", "Pd", "Si", "Si", "Si", "Si", "Si", "Si", "Si", "C", "C", "C", "C", "C", "C", "C", "Si", "Si", "Si", "Si", "Si", "Si", "Si", "C", "C", "C", "C", "C", "C", "C", "Si", "Si", "Si", "Si", "Si", "Si", "Si", "C", "C", "C", "C", "C", "C", "C", "Si", "Si", "Si", "Si", "Si", "Si", "Si", "C", "C", "C", "C", "C", "C", "C", "Si", "Si", "Si", "Si", "Si", "Si", "Si", "C", "C", "C", "C", "C", "C", "C", "Si", "Si", "Si", "Si", "Si", "Si", "Si", "C", "C", "C", "C", "C", "C", "C", "Si", "Si", "Si", "Si", "Si", "Si", "Si", "C", "C", "C", "C", "C", "C", "C", "Si", "Si", "Si", "Si", "Si", "Si", "Si", "C", "C", "C", "C", "C", "C", "C", "Si", "Si", "Si", "Si", "Si", "Si", "Si", "Pd", "Pd", "Pd", "Si", "Pd", "Pd", "Pd", "Pd", "Pd", "Pd", "Pd", "Pd", "Pd", "Pd", "V", "V", "V", "V", "V", "V", "Pd", "Pd", "Pd", "Pd", "Pd", "Pd", "Pd", "Pd", "Pd", "Pd", "Pd", "Pd", "V", "V", "V", "V", "V", "V", "Pd", "Pd", "Pd", "Pd", "Pd", "Pd", "Pd", "Pd", "Pd", "Pd", "Pd", "Pd"], "cartesian_positions_angstrom": [[-1.241, 0.007, -15.04], [-4.922, 0.007, -15.034], [-1.265, 2.713, -14.984], [-8.476, 0.041, -14.193], [-8.459, 2.704, -14.187], [-4.9, 2.712, -14.973], [-3.08, 3.997, -13.59], [-10.591, -1.282, -13.394], [-6.343, 1.382, -13.386], [-3.078, 1.326, -13.565], [-6.376, -1.292, -13.239], [-10.56, 1.37, -13.247], [-4.522, 2.624, -11.423], [-1.634, 2.619, -11.413], [-8.019, 2.486, -11.376], [-8.896, -0.178, -11.385], [-0.102, 0.275, -11.05], [-6.045, 0.276, -11.047], [-3.076, -0.144, -11.093], [-3.081, 1.744, -9.813], [-9.473, 1.574, -9.764], [-7.441, -1.087, -9.765], [-6.214, 2.139, -9.727], [-10.7, -0.526, -9.729], [-1.391, 4.27, -9.716], [-4.756, -1.059, -9.714], [-3.077, 1.773, -7.923], [-9.234, 1.769, -7.885], [-7.683, -0.894, -7.886], [-10.76, -0.873, -7.862], [-6.156, 1.79, -7.861], [-1.54, 4.425, -7.851], [-4.612, -0.902, -7.849], [-7.693, 0.884, -7.265], [-9.223, -1.78, -7.266], [-1.531, 0.887, -7.267], [-4.62, 0.887, -7.264], [-3.076, 3.542, -7.239], [-10.761, 0.889, -7.204], [-6.156, 3.553, -7.202], [-1.54, 0.889, -5.368], [-9.226, -1.778, -5.365], [-10.763, 0.891, -5.329], [-6.154, 3.555, -5.328], [-7.69, 0.886, -5.365], [-3.076, 3.545, -5.353], [-4.61, 0.89, -5.366], [-10.764, -0.89, -4.722], [-7.694, -0.886, -4.719], [-9.223, 1.778, -4.719], [-4.612, -0.886, -4.719], [-6.152, 1.773, -4.721], [-1.54, 4.441, -4.719], [-3.075, 1.773, -4.721], [-10.765, -0.888, -2.836], [-7.69, -0.888, -2.836], [-9.227, 1.776, -2.836], [-4.614, -0.888, -2.836], [-6.152, 1.776, -2.836], [-1.538, 4.44, -2.836], [-3.076, 1.776, -2.836], [-9.227, 0.0, -2.205], [-6.152, 0.0, -2.205], [-7.69, 2.664, -2.205], [-3.076, 0.0, -2.205], [-4.614, 2.664, -2.205], [0.0, 0.0, -2.205], [-1.538, 2.664, -2.205], [-9.227, 0.0, -0.312], [-6.152, 0.0, -0.312], [-7.69, 2.664, -0.312], [-3.076, 0.0, -0.312], [-4.614, 2.664, -0.312], [0.0, 0.0, -0.312], [-1.538, 2.664, -0.312], [-10.765, -0.888, 0.312], [-7.69, -0.888, 0.312], [-9.227, 1.776, 0.312], [-4.614, -0.888, 0.312], [-6.152, 1.776, 0.312], [-1.538, 4.44, 0.312], [-3.076, 1.776, 0.312], [-10.765, -0.888, 2.199], [-7.69, -0.888, 2.199], [-9.227, 1.776, 2.199], [-4.614, -0.888, 2.199], [-6.152, 1.776, 2.199], [-1.538, 4.44, 2.199], [-3.076, 1.776, 2.199], [-1.538, 0.888, 2.83], [-9.227, -1.776, 2.83], [-10.765, 0.888, 2.83], [-6.152, 3.552, 2.83], [-7.69, 0.888, 2.83], [-3.076, 3.552, 2.83], [-4.614, 0.888, 2.83], [-1.537, 0.892, 4.726], [-9.222, -1.775, 4.728], [-10.76, 0.891, 4.722], [-6.154, 3.546, 4.728], [-7.684, 0.883, 4.728], [-3.079, 3.555, 4.721], [-4.616, 0.888, 4.728], [-10.76, -0.883, 5.344], [-7.685, -0.89, 5.365], [-9.218, 1.774, 5.348], [-4.621, -0.89, 5.349], [-6.153, 1.773, 5.365], [-1.537, 4.439, 5.339], [-3.08, 1.781, 5.345], [-1.536, 4.436, 7.226], [-10.756, -0.879, 7.233], [-3.084, 1.784, 7.233], [-9.213, 1.774, 7.235], [-4.626, -0.889, 7.235], [-6.156, 1.775, 7.264], [-7.684, -0.888, 7.264], [-10.75, 2.665, 7.828], [-3.09, 0.001, 7.83], [-1.538, 2.652, 7.851], [-9.215, 0.007, 7.883], [-4.623, 2.671, 7.884], [-7.69, 2.665, 7.907], [-6.149, 0.001, 7.907], [-3.095, -0.0, 9.699], [-10.746, 2.663, 9.698], [-1.54, 2.656, 9.765], [-4.636, 2.677, 9.799], [-9.205, 0.014, 9.799], [-7.705, 2.663, 9.827], [-6.136, -0.001, 9.827], [-1.538, 4.464, 10.263], [-3.112, 1.742, 10.385], [-10.729, -0.921, 10.378], [-4.584, -0.877, 10.478], [-9.256, 1.788, 10.476], [-6.156, 1.769, 10.494], [-7.682, -0.895, 10.497], [-1.53, 1.939, 12.217], [-9.556, -0.941, 12.507], [-4.267, 1.722, 12.52], [-1.547, 4.765, 12.549], [-3.872, 4.388, 12.804], [-9.986, 1.723, 12.803], [-6.77, -0.865, 12.685], [-7.042, 1.799, 12.682], [-1.557, 3.301, 14.513], [-8.411, 0.468, 14.728], [-5.393, 3.131, 14.763], [-8.432, 3.143, 14.73], [-5.374, 0.48, 14.764], [-1.563, 0.641, 14.569], [-10.439, 1.838, 15.85], [-3.384, 4.504, 15.942], [-10.432, -0.785, 15.824], [-3.39, 1.88, 15.931], [-6.932, 1.822, 16.379], [-6.929, -0.843, 16.378], [-1.489, 0.526, 17.227], [-4.944, 0.52, 17.547], [-8.934, 0.517, 17.531], [-1.49, 3.183, 17.219], [-4.951, 3.182, 17.556], [-8.942, 3.184, 17.522], [-3.061, 1.853, 19.16], [-6.947, 1.855, 18.934], [-10.78, 1.855, 19.194], [-3.06, 4.518, 19.153], [-6.943, -0.809, 18.934], [-10.779, -0.81, 19.201], [-5.097, 3.182, 20.251], [-8.759, 3.186, 20.291], [-1.557, 0.517, 20.802], [-5.096, 0.522, 20.252], [-8.757, 0.518, 20.29], [-1.557, 3.183, 20.793], [-3.6, 1.854, 21.949], [-6.915, 1.857, 21.639], [-10.278, 1.853, 21.954], [-3.602, 4.516, 21.939], [-6.909, -0.807, 21.639], [-10.28, -0.81, 21.965], [-5.485, 3.186, 23.684], [-8.383, 3.191, 23.628], [-1.558, 0.519, 23.33], [-5.483, 0.528, 23.64], [-8.382, 0.522, 23.669], [-1.558, 3.181, 23.307]]}, "structure_relaxed_in_r2scan": {"lattice_angstrom": [[0.0, 5.327, 0.0], [-10.765, -2.664, 0.0], [1.5, -0.842, 39.573]], "species": ["V", "V", "V", "V", "V", "V", "Pd", "Pd", "Pd", "Pd", "Pd", "Pd", "Pd", "Pd", "Pd", "Pd", "Pd", "Pd", "Pd", "Si", "Si", "Si", "Si", "Si", "Si", "Si", "C", "C", "C", "C", "C", "C", "C", "Si", "Si", "Si", "Si", "Si", "Si", "Si", "C", "C", "C", "C", "C", "C", "C", "Si", "Si", "Si", "Si", "Si", "Si", "Si", "C", "C", "C", "C", "C", "C", "C", "Si", "Si", "Si", "Si", "Si", "Si", "Si", "C", "C", "C", "C", "C", "C", "C", "Si", "Si", "Si", "Si", "Si", "Si", "Si", "C", "C", "C", "C", "C", "C", "C", "Si", "Si", "Si", "Si", "Si", "Si", "Si", "C", "C", "C", "C", "C", "C", "C", "Si", "Si", "Si", "Si", "Si", "Si", "Si", "C", "C", "C", "C", "C", "C", "C", "Si", "Si", "Si", "Si", "Si", "Si", "Si", "C", "C", "C", "C", "C", "C", "C", "Si", "Si", "Si", "Si", "Si", "Si", "Si", "Pd", "Pd", "Pd", "Si", "Pd", "Pd", "Pd", "Pd", "Pd", "Pd", "Pd", "Pd", "Pd", "Pd", "V", "V", "V", "V", "V", "V", "Pd", "Pd", "Pd", "Pd", "Pd", "Pd", "Pd", "Pd", "Pd", "Pd", "Pd", "Pd", "V", "V", "V", "V", "V", "V", "Pd", "Pd", "Pd", "Pd", "Pd", "Pd", "Pd", "Pd", "Pd", "Pd", "Pd", "Pd"], "cartesian_positions_angstrom": [[-1.232, 0.026, -15.037], [-4.931, 0.031, -15.032], [-1.26, 2.725, -14.941], [-8.49, 0.039, -14.204], [-8.437, 2.707, -14.2], [-4.903, 2.724, -14.924], [-3.078, 4.014, -13.579], [-10.565, -1.291, -13.379], [-6.357, 1.373, -13.358], [-3.076, 1.35, -13.547], [-6.391, -1.307, -13.235], [-10.535, 1.356, -13.256], [-4.544, 2.628, -11.404], [-1.61, 2.633, -11.405], [-7.998, 2.527, -11.374], [-8.924, -0.136, -11.382], [-0.087, 0.262, -11.062], [-6.068, 0.26, -11.05], [-3.076, -0.16, -11.093], [-3.076, 1.745, -9.819], [-9.478, 1.585, -9.758], [-7.445, -1.079, -9.758], [-6.212, 2.118, -9.726], [-10.706, -0.547, -9.729], [-1.396, 4.289, -9.707], [-4.754, -1.042, -9.706], [-3.076, 1.776, -7.927], [-9.235, 1.766, -7.884], [-7.684, -0.898, -7.883], [-10.762, -0.872, -7.863], [-6.156, 1.792, -7.861], [-1.536, 4.42, -7.846], [-4.616, -0.908, -7.845], [-7.693, 0.883, -7.268], [-9.226, -1.78, -7.268], [-1.533, 0.884, -7.27], [-4.619, 0.884, -7.27], [-3.076, 3.543, -7.239], [-10.76, 0.886, -7.198], [-6.158, 3.55, -7.197], [-1.541, 0.888, -5.365], [-9.227, -1.778, -5.362], [-10.763, 0.89, -5.324], [-6.155, 3.554, -5.324], [-7.691, 0.886, -5.362], [-3.076, 3.544, -5.348], [-4.611, 0.889, -5.365], [-10.765, -0.892, -4.725], [-7.695, -0.886, -4.722], [-9.222, 1.778, -4.722], [-4.612, -0.887, -4.722], [-6.153, 1.771, -4.725], [-1.54, 4.44, -4.722], [-3.076, 1.772, -4.725], [-10.765, -0.888, -2.836], [-7.69, -0.888, -2.836], [-9.227, 1.776, -2.836], [-4.614, -0.888, -2.836], [-6.152, 1.776, -2.836], [-1.538, 4.44, -2.836], [-3.076, 1.776, -2.836], [-9.227, 0.0, -2.205], [-6.152, 0.0, -2.205], [-7.69, 2.664, -2.205], [-3.076, 0.0, -2.205], [-4.614, 2.664, -2.205], [0.0, 0.0, -2.205], [-1.538, 2.664, -2.205], [-9.227, 0.0, -0.312], [-6.152, 0.0, -0.312], [-7.69, 2.664, -0.312], [-3.076, 0.0, -0.312], [-4.614, 2.664, -0.312], [0.0, 0.0, -0.312], [-1.538, 2.664, -0.312], [-10.765, -0.888, 0.312], [-7.69, -0.888, 0.312], [-9.227, 1.776, 0.312], [-4.614, -0.888, 0.312], [-6.152, 1.776, 0.312], [-1.538, 4.44, 0.312], [-3.076, 1.776, 0.312], [-10.765, -0.888, 2.199], [-7.69, -0.888, 2.199], [-9.227, 1.776, 2.199], [-4.614, -0.888, 2.199], [-6.152, 1.776, 2.199], [-1.538, 4.44, 2.199], [-3.076, 1.776, 2.199], [-1.538, 0.888, 2.83], [-9.227, -1.776, 2.83], [-10.765, 0.888, 2.83], [-6.152, 3.552, 2.83], [-7.69, 0.888, 2.83], [-3.076, 3.552, 2.83], [-4.614, 0.888, 2.83], [-1.534, 0.888, 4.726], [-9.222, -1.779, 4.727], [-10.759, 0.887, 4.722], [-6.153, 3.546, 4.725], [-7.684, 0.882, 4.726], [-3.076, 3.552, 4.72], [-4.614, 0.887, 4.725], [-10.758, -0.887, 5.348], [-7.685, -0.893, 5.361], [-9.216, 1.771, 5.35], [-4.618, -0.891, 5.345], [-6.151, 1.772, 5.359], [-1.534, 4.434, 5.343], [-3.076, 1.778, 5.344], [-1.531, 4.428, 7.232], [-10.751, -0.887, 7.238], [-3.077, 1.777, 7.23], [-9.209, 1.767, 7.237], [-4.619, -0.894, 7.228], [-6.151, 1.77, 7.255], [-7.68, -0.895, 7.258], [-10.743, 2.657, 7.843], [-3.084, -0.006, 7.835], [-1.532, 2.643, 7.859], [-9.208, -0.0, 7.888], [-4.618, 2.665, 7.873], [-7.684, 2.659, 7.906], [-6.143, -0.005, 7.899], [-3.085, 0.0, 9.699], [-10.737, 2.661, 9.711], [-1.53, 2.659, 9.783], [-4.626, 2.681, 9.775], [-9.191, 0.014, 9.804], [-7.69, 2.664, 9.82], [-6.126, 0.0, 9.81], [-1.53, 4.474, 10.285], [-3.118, 1.742, 10.375], [-10.716, -0.922, 10.377], [-4.579, -0.88, 10.473], [-9.237, 1.787, 10.501], [-6.136, 1.767, 10.477], [-7.663, -0.896, 10.486], [-1.542, 1.927, 12.199], [-9.584, -0.95, 12.531], [-4.298, 1.714, 12.512], [-1.591, 4.732, 12.565], [-3.952, 4.38, 12.781], [-10.008, 1.704, 12.826], [-6.766, -0.858, 12.694], [-7.061, 1.808, 12.651], [-1.712, 3.315, 14.514], [-8.352, 0.47, 14.673], [-5.271, 3.133, 14.817], [-8.416, 3.153, 14.673], [-5.251, 0.493, 14.804], [-1.709, 0.646, 14.549], [-10.464, 1.824, 15.699], [-3.32, 4.532, 16.157], [-10.46, -0.71, 15.603], [-3.323, 1.906, 16.176], [-6.953, 1.855, 16.366], [-6.941, -0.832, 16.355], [-1.312, 0.546, 17.226], [-5.029, 0.536, 17.58], [-9.006, 0.534, 17.424], [-1.325, 3.202, 17.238], [-5.031, 3.2, 17.594], [-9.026, 3.205, 17.41], [-3.082, 1.871, 19.063], [-7.047, 1.871, 18.9], [-10.717, 1.869, 19.231], [-3.076, 4.536, 19.059], [-7.042, -0.794, 18.9], [-10.712, -0.796, 19.241], [-5.116, 3.202, 20.2], [-8.758, 3.2, 20.364], [-1.582, 0.548, 20.743], [-5.115, 0.536, 20.195], [-8.754, 0.54, 20.366], [-1.584, 3.193, 20.727], [-3.618, 1.865, 21.879], [-6.875, 1.869, 21.619], [-10.343, 1.868, 21.953], [-3.613, 4.528, 21.864], [-6.866, -0.795, 21.619], [-10.338, -0.794, 21.972], [-5.475, 3.197, 23.633], [-8.421, 3.192, 23.552], [-1.605, 0.532, 23.28], [-5.477, 0.537, 23.599], [-8.422, 0.526, 23.589], [-1.608, 3.195, 23.256]]}}, {"contact_face": "(001)", "contact_strains_percent": [1.9, -2.0], "area_angstrom2": 41.0, "formula": "C45Pd31Si52V12", "electron_barrier_eV": 1.01, "hole_barrier_eV": 2.12, "interface_energy_J_per_m2": 1.23, "rough_electron_barrier_at_the_opposite_face_eV": 1.25, "k_mesh": [6, 4, 1], "largest_force_eV_per_angstrom": 0.054, "relaxation_settled": true, "thickest_mixed_layer_angstrom": 1.6, "contact_atoms": 43, "contact_atoms_over_3.6_angstrom_from_the_semiconductors": 24, "structure_from_the_learned_potential": {"lattice_angstrom": [[0.0, 5.327, 0.0], [-7.689, -2.664, 0.0], [0.731, -1.217, 40.536]], "species": ["V", "V", "V", "V", "Pd", "Pd", "Pd", "Pd", "Si", "Pd", "Pd", "Pd", "Pd", "Si", "Si", "Si", "Si", "Si", "C", "C", "C", "C", "C", "Si", "Si", "Si", "Si", "Si", "C", "C", "C", "C", "C", "Si", "Si", "Si", "Si", "Si", "C", "C", "C", "C", "C", "Si", "Si", "Si", "Si", "Si", "C", "C", "C", "C", "C", "Si", "Si", "Si", "Si", "Si", "C", "C", "C", "C", "C", "Si", "Si", "Si", "Si", "Si", "C", "C", "C", "C", "C", "Si", "Si", "Si", "Si", "Si", "C", "C", "C", "C", "C", "Si", "Si", "Si", "Si", "Si", "C", "C", "C", "C", "C", "Si", "Si", "Si", "Si", "Si", "C", "C", "C", "C", "C", "Si", "Si", "Si", "Si", "Si", "Pd", "Pd", "Pd", "Si", "Pd", "Pd", "Pd", "Pd", "V", "V", "V", "V", "Pd", "Pd", "Pd", "Pd", "Pd", "Pd", "Pd", "Pd", "V", "V", "V", "V", "Pd", "Pd", "Pd", "Pd", "Pd", "Pd", "Pd", "Pd"], "cartesian_positions_angstrom": [[-1.504, 3.694, -17.414], [-5.259, -1.786, -17.304], [-5.318, 0.94, -17.237], [-1.446, 1.077, -17.109], [-3.401, -0.4, -15.929], [-3.531, 2.245, -15.816], [-7.32, 2.158, -15.768], [-6.866, -0.505, -15.769], [-1.283, 3.03, -15.131], [-5.011, 0.745, -13.889], [-1.396, 0.897, -13.806], [-6.042, -1.907, -13.61], [-2.993, 3.764, -13.536], [-7.657, 2.373, -12.288], [-3.167, 0.339, -12.263], [-6.515, 0.019, -12.272], [-4.459, 2.463, -12.234], [-1.281, 2.76, -12.251], [-0.001, 5.315, -10.407], [-6.167, -0.01, -10.405], [-3.076, 0.024, -10.392], [-4.611, 2.651, -10.371], [-1.534, 2.663, -10.373], [-4.618, -0.885, -9.797], [-1.543, 4.444, -9.77], [-6.156, 1.764, -9.764], [-7.692, -0.903, -9.758], [-3.069, 1.784, -9.737], [-4.616, -0.886, -7.898], [-6.154, 1.77, -7.88], [-1.543, 4.442, -7.882], [-7.689, -0.896, -7.875], [-3.072, 1.778, -7.861], [-6.149, -1.779, -7.245], [-4.614, 0.885, -7.242], [-7.693, 0.885, -7.244], [-3.08, 3.556, -7.242], [-1.536, 0.885, -7.233], [-1.537, 0.887, -5.346], [-6.15, -1.777, -5.353], [-7.691, 0.888, -5.352], [-3.077, 3.553, -5.351], [-4.614, 0.886, -5.351], [-7.688, -0.888, -4.723], [-4.614, -0.888, -4.722], [-6.152, 1.775, -4.724], [-1.538, 4.439, -4.722], [-3.076, 1.776, -4.724], [-7.69, -0.888, -2.836], [-4.614, -0.888, -2.836], [-6.152, 1.776, -2.836], [-1.538, 4.44, -2.836], [-3.076, 1.776, -2.836], [-6.152, 0.0, -2.205], [-3.076, 0.0, -2.205], [-4.614, 2.664, -2.205], [0.0, 0.0, -2.205], [-1.538, 2.664, -2.205], [-6.152, 0.0, -0.312], [-3.076, 0.0, -0.312], [-4.614, 2.664, -0.312], [0.0, 0.0, -0.312], [-1.538, 2.664, -0.312], [-7.69, -0.888, 0.312], [-4.614, -0.888, 0.312], [-6.152, 1.776, 0.312], [-1.538, 4.44, 0.312], [-3.076, 1.776, 0.312], [-7.69, -0.888, 2.199], [-4.614, -0.888, 2.199], [-6.152, 1.776, 2.199], [-1.538, 4.44, 2.199], [-3.076, 1.776, 2.199], [-1.538, 0.888, 2.83], [-6.152, -1.776, 2.83], [-7.69, 0.888, 2.83], [-3.076, 3.552, 2.83], [-4.614, 0.888, 2.83], [-1.537, 0.89, 4.73], [-6.15, -1.775, 4.731], [-7.689, 0.89, 4.73], [-3.076, 3.552, 4.731], [-4.613, 0.888, 4.73], [-7.688, -0.886, 5.346], [-4.613, -0.887, 5.352], [-6.15, 1.776, 5.346], [-1.538, 4.441, 5.345], [-3.076, 1.776, 5.346], [-1.537, 4.442, 7.245], [-6.147, 1.776, 7.246], [-3.079, 1.776, 7.246], [-7.689, -0.885, 7.245], [-4.614, -0.884, 7.255], [-7.684, 2.664, 7.851], [-1.541, 2.664, 7.853], [-4.614, 2.667, 7.866], [-3.073, 0.004, 7.872], [-6.154, 0.004, 7.875], [-7.678, 2.665, 9.759], [-4.618, 2.693, 9.777], [-1.552, 2.665, 9.767], [-3.066, 0.007, 9.789], [-6.162, 0.011, 9.794], [-3.068, 1.775, 10.41], [-1.539, 4.434, 10.396], [-7.687, -0.897, 10.397], [-6.165, 1.778, 10.428], [-4.613, -0.846, 10.427], [-4.588, 2.33, 12.186], [-0.562, -0.104, 12.328], [-0.868, 2.566, 12.37], [-4.58, -0.18, 12.726], [-2.77, 3.799, 13.74], [-6.388, -1.524, 13.757], [-2.697, 1.114, 13.753], [-6.452, 1.12, 13.775], [-0.755, -0.243, 15.065], [-0.706, 2.423, 15.085], [-4.574, 2.423, 15.132], [-4.576, -0.216, 15.287], [-6.522, -1.572, 16.449], [-2.623, 1.102, 16.442], [-6.525, 1.103, 16.452], [-2.626, 3.76, 16.44], [-0.727, 2.43, 17.878], [-4.57, 2.427, 17.873], [-0.735, -0.233, 17.902], [-4.574, -0.235, 17.904], [-2.654, 3.761, 19.214], [-6.495, -1.573, 19.22], [-2.654, 1.092, 19.223], [-6.5, 1.099, 19.218], [-0.719, 2.421, 20.519], [-4.581, 2.429, 20.555], [-0.714, -0.239, 20.574], [-4.598, -0.229, 20.568], [-2.663, 3.765, 21.95], [-6.495, -1.572, 22.029], [-2.642, 1.078, 21.985], [-6.5, 1.102, 22.03]]}, "structure_relaxed_in_r2scan": {"lattice_angstrom": [[0.0, 5.327, 0.0], [-7.689, -2.664, 0.0], [0.693, -1.22, 40.492]], "species": ["V", "V", "V", "V", "Pd", "Pd", "Pd", "Pd", "Si", "Pd", "Pd", "Pd", "Pd", "Si", "Si", "Si", "Si", "Si", "C", "C", "C", "C", "C", "Si", "Si", "Si", "Si", "Si", "C", "C", "C", "C", "C", "Si", "Si", "Si", "Si", "Si", "C", "C", "C", "C", "C", "Si", "Si", "Si", "Si", "Si", "C", "C", "C", "C", "C", "Si", "Si", "Si", "Si", "Si", "C", "C", "C", "C", "C", "Si", "Si", "Si", "Si", "Si", "C", "C", "C", "C", "C", "Si", "Si", "Si", "Si", "Si", "C", "C", "C", "C", "C", "Si", "Si", "Si", "Si", "Si", "C", "C", "C", "C", "C", "Si", "Si", "Si", "Si", "Si", "C", "C", "C", "C", "C", "Si", "Si", "Si", "Si", "Si", "Pd", "Pd", "Pd", "Si", "Pd", "Pd", "Pd", "Pd", "V", "V", "V", "V", "Pd", "Pd", "Pd", "Pd", "Pd", "Pd", "Pd", "Pd", "V", "V", "V", "V", "Pd", "Pd", "Pd", "Pd", "Pd", "Pd", "Pd", "Pd"], "cartesian_positions_angstrom": [[-1.466, 3.687, -17.408], [-5.206, -1.768, -17.246], [-5.315, 0.928, -17.179], [-1.414, 1.057, -17.088], [-3.326, -0.426, -15.902], [-3.501, 2.211, -15.748], [-7.334, 2.119, -15.735], [-6.955, -0.543, -15.773], [-1.313, 3.083, -15.09], [-5.014, 0.78, -13.899], [-1.344, 0.848, -13.84], [-5.93, -1.864, -13.64], [-2.978, 3.833, -13.505], [-7.563, 2.437, -12.318], [-3.123, 0.411, -12.247], [-6.564, 0.04, -12.3], [-4.4, 2.464, -12.225], [-1.4, 2.637, -12.234], [0.001, 5.315, -10.422], [-6.182, -0.002, -10.419], [-3.079, 0.03, -10.387], [-4.61, 2.651, -10.368], [-1.542, 2.655, -10.352], [-4.629, -0.881, -9.812], [-1.547, 4.444, -9.781], [-6.157, 1.766, -9.768], [-7.693, -0.902, -9.758], [-3.079, 1.782, -9.716], [-4.621, -0.884, -7.901], [-6.158, 1.773, -7.879], [-1.542, 4.444, -7.884], [-7.692, -0.898, -7.871], [-3.078, 1.779, -7.846], [-6.151, -1.777, -7.249], [-4.621, 0.884, -7.244], [-7.696, 0.885, -7.249], [-3.083, 3.56, -7.247], [-1.54, 0.885, -7.235], [-1.539, 0.887, -5.344], [-6.151, -1.777, -5.352], [-7.694, 0.887, -5.352], [-3.079, 3.556, -5.35], [-4.618, 0.886, -5.349], [-7.69, -0.888, -4.725], [-4.616, -0.888, -4.723], [-6.154, 1.775, -4.726], [-1.54, 4.44, -4.724], [-3.078, 1.777, -4.726], [-7.69, -0.888, -2.836], [-4.614, -0.888, -2.836], [-6.152, 1.776, -2.836], [-1.538, 4.44, -2.836], [-3.076, 1.776, -2.836], [-6.152, 0.0, -2.205], [-3.076, 0.0, -2.205], [-4.614, 2.664, -2.205], [0.0, 0.0, -2.205], [-1.538, 2.664, -2.205], [-6.152, 0.0, -0.312], [-3.076, 0.0, -0.312], [-4.614, 2.664, -0.312], [0.0, 0.0, -0.312], [-1.538, 2.664, -0.312], [-7.69, -0.888, 0.312], [-4.614, -0.888, 0.312], [-6.152, 1.776, 0.312], [-1.538, 4.44, 0.312], [-3.076, 1.776, 0.312], [-7.69, -0.888, 2.199], [-4.614, -0.888, 2.199], [-6.152, 1.776, 2.199], [-1.538, 4.44, 2.199], [-3.076, 1.776, 2.199], [-1.538, 0.888, 2.83], [-6.152, -1.776, 2.83], [-7.69, 0.888, 2.83], [-3.076, 3.552, 2.83], [-4.614, 0.888, 2.83], [-1.536, 0.892, 4.727], [-6.149, -1.772, 4.728], [-7.687, 0.892, 4.727], [-3.074, 3.555, 4.728], [-4.612, 0.89, 4.727], [-7.687, -0.883, 5.348], [-4.611, -0.884, 5.354], [-6.147, 1.78, 5.349], [-1.535, 4.444, 5.348], [-3.075, 1.779, 5.349], [-1.531, 4.447, 7.239], [-6.143, 1.782, 7.242], [-3.076, 1.782, 7.242], [-7.686, -0.88, 7.239], [-4.609, -0.88, 7.251], [-7.68, 2.67, 7.86], [-1.537, 2.67, 7.86], [-4.609, 2.672, 7.879], [-3.066, 0.009, 7.876], [-6.151, 0.01, 7.876], [-7.674, 2.675, 9.759], [-4.608, 2.704, 9.786], [-1.541, 2.675, 9.759], [-3.057, 0.019, 9.775], [-6.157, 0.02, 9.775], [-3.046, 1.783, 10.426], [-1.538, 4.439, 10.401], [-7.676, -0.888, 10.398], [-6.169, 1.782, 10.433], [-4.607, -0.823, 10.413], [-4.596, 2.298, 12.184], [-0.601, -0.142, 12.361], [-0.88, 2.523, 12.372], [-4.592, -0.242, 12.719], [-2.77, 3.764, 13.735], [-6.406, -1.566, 13.749], [-2.732, 1.08, 13.738], [-6.45, 1.079, 13.742], [-0.794, -0.239, 15.045], [-0.689, 2.417, 15.048], [-4.585, 2.417, 15.064], [-4.586, -0.253, 15.273], [-6.531, -1.577, 16.433], [-2.641, 1.087, 16.421], [-6.528, 1.091, 16.424], [-2.638, 3.75, 16.422], [-0.737, 2.419, 17.85], [-4.584, 2.416, 17.841], [-0.746, -0.246, 17.885], [-4.579, -0.248, 17.878], [-2.661, 3.753, 19.19], [-6.508, -1.579, 19.192], [-2.659, 1.082, 19.202], [-6.505, 1.091, 19.189], [-0.725, 2.417, 20.507], [-4.588, 2.415, 20.529], [-0.718, -0.246, 20.57], [-4.609, -0.243, 20.55], [-2.677, 3.741, 21.93], [-6.5, -1.584, 22.004], [-2.658, 1.062, 21.986], [-6.489, 1.086, 22.022]]}}, {"contact_face": "(011)", "contact_strains_percent": [2.3, -2.6], "area_angstrom2": 49.2, "formula": "C54Pd30Si60V12", "electron_barrier_eV": 1.42, "hole_barrier_eV": 1.72, "interface_energy_J_per_m2": 1.21, "rough_electron_barrier_at_the_opposite_face_eV": 1.82, "k_mesh": [4, 4, 1], "largest_force_eV_per_angstrom": 0.089, "relaxation_settled": true, "thickest_mixed_layer_angstrom": 0.3, "contact_atoms": 42, "contact_atoms_over_3.6_angstrom_from_the_semiconductors": 19, "structure_from_the_learned_potential": {"lattice_angstrom": [[-3.076, -5.327, 0.0], [6.152, -5.327, 0.0], [0.252, -3.895, 36.721]], "species": ["V", "V", "V", "V", "Pd", "Pd", "Pd", "Pd", "Pd", "Pd", "Pd", "Pd", "Si", "Si", "Si", "Si", "C", "C", "C", "C", "C", "C", "Si", "Si", "Si", "Si", "Si", "Si", "C", "C", "C", "C", "C", "C", "Si", "Si", "Si", "Si", "Si", "Si", "C", "C", "C", "C", "C", "C", "Si", "Si", "Si", "Si", "Si", "Si", "C", "C", "C", "C", "C", "C", "Si", "Si", "Si", "Si", "Si", "Si", "C", "C", "C", "C", "C", "C", "Si", "Si", "Si", "Si", "Si", "Si", "C", "C", "C", "C", "C", "C", "Si", "Si", "Si", "Si", "Si", "Si", "C", "C", "C", "C", "C", "C", "Si", "Si", "Si", "Si", "Si", "Si", "C", "C", "C", "C", "C", "C", "Si", "Si", "Si", "Si", "Si", "Si", "C", "C", "C", "C", "C", "C", "Si", "Si", "Si", "Si", "Si", "Si", "Pd", "Pd", "Si", "Si", "Pd", "Pd", "Pd", "Pd", "V", "V", "V", "V", "Pd", "Pd", "Pd", "Pd", "Pd", "Pd", "Pd", "Pd", "V", "V", "V", "V", "Pd", "Pd", "Pd", "Pd", "Pd", "Pd", "Pd", "Pd"], "cartesian_positions_angstrom": [[1.898, -7.339, -15.321], [1.136, -4.634, -15.322], [2.734, -10.083, -15.263], [0.394, -2.007, -15.245], [3.418, -3.929, -14.157], [4.263, -6.622, -14.122], [-1.073, -3.967, -14.065], [-0.498, -6.62, -14.078], [1.895, -5.886, -13.048], [2.713, -8.577, -13.004], [0.261, -0.477, -12.536], [1.244, -3.129, -12.522], [0.644, -7.804, -12.232], [4.063, -5.165, -12.206], [-1.067, -2.481, -12.2], [-0.192, -5.126, -12.196], [3.185, -5.317, -10.451], [1.445, -7.951, -10.442], [-1.529, -2.652, -10.379], [-0.04, -5.32, -10.34], [-3.066, -5.339, -10.345], [1.522, -2.71, -10.322], [3.05, -8.88, -9.866], [1.56, -6.182, -9.842], [-1.565, -6.253, -9.775], [3.049, -3.558, -9.741], [0.001, -3.552, -9.718], [4.662, -6.22, -9.709], [3.061, -8.869, -7.928], [1.556, -6.202, -7.925], [-1.54, -6.228, -7.866], [3.08, -3.562, -7.859], [-0.013, -3.557, -7.841], [4.617, -6.222, -7.841], [0.01, -7.098, -7.261], [-1.557, -4.446, -7.255], [3.072, -7.108, -7.256], [4.621, -4.438, -7.243], [1.536, -4.442, -7.239], [0.007, -1.783, -7.22], [1.539, -4.444, -5.346], [0.001, -1.779, -5.335], [4.618, -4.439, -5.348], [0.007, -7.1, -5.358], [-1.546, -4.438, -5.354], [3.073, -7.105, -5.356], [3.078, -3.551, -4.729], [-1.536, -6.214, -4.728], [3.075, -8.879, -4.724], [1.54, -6.217, -4.724], [-0.003, -3.556, -4.726], [4.613, -6.217, -4.726], [3.076, -3.552, -2.836], [-1.538, -6.215, -2.836], [3.076, -8.879, -2.836], [1.538, -6.215, -2.836], [0.0, -3.552, -2.836], [4.614, -6.215, -2.836], [1.538, -7.991, -2.205], [0.0, -5.327, -2.205], [4.614, -7.991, -2.205], [3.076, -5.327, -2.205], [1.538, -2.664, -2.205], [0.0, 0.0, -2.205], [1.538, -7.991, -0.312], [0.0, -5.327, -0.312], [4.614, -7.991, -0.312], [3.076, -5.327, -0.312], [1.538, -2.664, -0.312], [0.0, 0.0, -0.312], [3.076, -3.552, 0.312], [-1.538, -6.215, 0.312], [3.076, -8.879, 0.312], [1.538, -6.215, 0.312], [0.0, -3.552, 0.312], [4.614, -6.215, 0.312], [3.076, -3.552, 2.199], [-1.538, -6.215, 2.199], [3.076, -8.879, 2.199], [1.538, -6.215, 2.199], [0.0, -3.552, 2.199], [4.614, -6.215, 2.199], [1.538, -4.44, 2.83], [0.0, -1.776, 2.83], [4.614, -4.44, 2.83], [0.0, -7.103, 2.83], [-1.538, -4.44, 2.83], [3.076, -7.103, 2.83], [1.541, -4.44, 4.726], [0.004, -1.774, 4.726], [4.613, -4.438, 4.726], [-0.002, -7.102, 4.727], [-1.54, -4.438, 4.727], [3.076, -7.103, 4.727], [3.077, -3.549, 5.352], [-1.537, -6.211, 5.357], [3.073, -8.878, 5.352], [1.536, -6.217, 5.347], [0.001, -3.553, 5.343], [4.617, -6.215, 5.344], [0.001, -3.553, 7.228], [4.617, -6.216, 7.232], [1.535, -6.218, 7.237], [3.071, -8.875, 7.25], [3.077, -3.547, 7.246], [-1.533, -6.207, 7.257], [-1.53, -2.669, 7.854], [3.071, -5.335, 7.847], [1.526, -2.666, 7.865], [-0.005, 0.004, 7.873], [0.017, -5.315, 7.885], [1.537, -7.982, 7.889], [1.519, -2.664, 9.754], [3.065, -5.34, 9.731], [-1.531, -2.67, 9.753], [-0.009, -0.003, 9.796], [0.031, -5.302, 9.794], [1.526, -7.984, 9.818], [4.601, -6.223, 10.354], [-1.511, -6.216, 10.353], [3.051, -3.565, 10.35], [3.07, -8.871, 10.426], [-0.003, -3.536, 10.494], [1.552, -6.211, 10.501], [-1.748, -3.787, 12.393], [3.496, -6.465, 12.415], [-1.206, -6.378, 12.656], [2.794, -3.974, 12.64], [1.064, -5.806, 13.08], [0.639, -3.074, 13.158], [1.906, -8.491, 13.278], [5.836, -5.772, 13.388], [4.423, -7.685, 14.644], [-0.225, -7.663, 14.678], [-1.001, -4.956, 14.723], [3.642, -5.022, 14.746], [0.56, -1.63, 15.678], [1.325, -4.289, 15.619], [2.11, -6.935, 15.62], [2.871, -9.585, 15.717], [-0.229, -6.204, 16.881], [3.596, -3.531, 16.888], [4.379, -6.223, 16.909], [-0.998, -3.54, 16.914], [2.868, -8.121, 18.004], [-2.498, -5.495, 18.016], [1.324, -2.805, 18.005], [2.088, -5.454, 17.982], [-0.912, -2.073, 19.216], [-0.145, -4.74, 19.203], [0.62, -7.38, 19.18], [4.471, -4.719, 19.172], [1.351, -1.343, 20.332], [2.132, -3.982, 20.294], [2.889, -6.63, 20.276], [3.658, -9.324, 20.296]]}, "structure_relaxed_in_r2scan": {"lattice_angstrom": [[-3.076, -5.327, 0.0], [6.152, -5.327, 0.0], [0.242, -3.894, 36.732]], "species": ["V", "V", "V", "V", "Pd", "Pd", "Pd", "Pd", "Pd", "Pd", "Pd", "Pd", "Si", "Si", "Si", "Si", "C", "C", "C", "C", "C", "C", "Si", "Si", "Si", "Si", "Si", "Si", "C", "C", "C", "C", "C", "C", "Si", "Si", "Si", "Si", "Si", "Si", "C", "C", "C", "C", "C", "C", "Si", "Si", "Si", "Si", "Si", "Si", "C", "C", "C", "C", "C", "C", "Si", "Si", "Si", "Si", "Si", "Si", "C", "C", "C", "C", "C", "C", "Si", "Si", "Si", "Si", "Si", "Si", "C", "C", "C", "C", "C", "C", "Si", "Si", "Si", "Si", "Si", "Si", "C", "C", "C", "C", "C", "C", "Si", "Si", "Si", "Si", "Si", "Si", "C", "C", "C", "C", "C", "C", "Si", "Si", "Si", "Si", "Si", "Si", "C", "C", "C", "C", "C", "C", "Si", "Si", "Si", "Si", "Si", "Si", "Pd", "Pd", "Si", "Si", "Pd", "Pd", "Pd", "Pd", "V", "V", "V", "V", "Pd", "Pd", "Pd", "Pd", "Pd", "Pd", "Pd", "Pd", "V", "V", "V", "V", "Pd", "Pd", "Pd", "Pd", "Pd", "Pd", "Pd", "Pd"], "cartesian_positions_angstrom": [[1.902, -7.298, -15.318], [1.163, -4.666, -15.325], [2.741, -10.059, -15.261], [0.415, -2.062, -15.255], [3.432, -3.928, -14.162], [4.274, -6.602, -14.133], [-1.064, -3.958, -14.063], [-0.482, -6.61, -14.084], [1.894, -5.866, -13.005], [2.711, -8.568, -13.004], [0.246, -0.476, -12.536], [1.238, -3.118, -12.532], [0.643, -7.806, -12.243], [4.056, -5.159, -12.208], [-1.105, -2.483, -12.199], [-0.225, -5.133, -12.195], [3.186, -5.315, -10.444], [1.452, -7.957, -10.446], [-1.525, -2.648, -10.37], [-0.036, -5.321, -10.346], [-3.062, -5.346, -10.348], [1.522, -2.713, -10.325], [3.056, -8.883, -9.861], [1.56, -6.182, -9.844], [-1.56, -6.255, -9.765], [3.05, -3.555, -9.742], [0.0, -3.55, -9.721], [4.663, -6.22, -9.708], [3.061, -8.869, -7.924], [1.555, -6.202, -7.924], [-1.539, -6.226, -7.862], [3.081, -3.56, -7.861], [-0.012, -3.558, -7.843], [4.62, -6.221, -7.841], [0.008, -7.097, -7.261], [-1.557, -4.443, -7.255], [3.072, -7.106, -7.257], [4.62, -4.436, -7.244], [1.536, -4.441, -7.243], [0.005, -1.783, -7.223], [1.536, -4.442, -5.348], [-0.001, -1.778, -5.336], [4.615, -4.438, -5.348], [0.004, -7.098, -5.357], [-1.55, -4.437, -5.352], [3.07, -7.104, -5.355], [3.077, -3.55, -4.73], [-1.538, -6.214, -4.728], [3.073, -8.878, -4.724], [1.539, -6.216, -4.726], [-0.005, -3.555, -4.727], [4.612, -6.216, -4.727], [3.076, -3.552, -2.836], [-1.538, -6.215, -2.836], [3.076, -8.879, -2.836], [1.538, -6.215, -2.836], [0.0, -3.552, -2.836], [4.614, -6.215, -2.836], [1.538, -7.991, -2.205], [0.0, -5.327, -2.205], [4.614, -7.991, -2.205], [3.076, -5.327, -2.205], [1.538, -2.664, -2.205], [0.0, 0.0, -2.205], [1.538, -7.991, -0.312], [0.0, -5.327, -0.312], [4.614, -7.991, -0.312], [3.076, -5.327, -0.312], [1.538, -2.664, -0.312], [0.0, 0.0, -0.312], [3.076, -3.552, 0.312], [-1.538, -6.215, 0.312], [3.076, -8.879, 0.312], [1.538, -6.215, 0.312], [0.0, -3.552, 0.312], [4.614, -6.215, 0.312], [3.076, -3.552, 2.199], [-1.538, -6.215, 2.199], [3.076, -8.879, 2.199], [1.538, -6.215, 2.199], [0.0, -3.552, 2.199], [4.614, -6.215, 2.199], [1.538, -4.44, 2.83], [0.0, -1.776, 2.83], [4.614, -4.44, 2.83], [0.0, -7.103, 2.83], [-1.538, -4.44, 2.83], [3.076, -7.103, 2.83], [1.536, -4.441, 4.727], [-0.002, -1.776, 4.726], [4.61, -4.441, 4.727], [-0.005, -7.103, 4.726], [-1.544, -4.439, 4.727], [3.072, -7.106, 4.728], [3.075, -3.552, 5.352], [-1.54, -6.214, 5.354], [3.07, -8.882, 5.355], [1.533, -6.219, 5.349], [-0.004, -3.554, 5.343], [4.612, -6.219, 5.347], [-0.006, -3.557, 7.227], [4.61, -6.225, 7.238], [1.532, -6.223, 7.238], [3.065, -8.884, 7.254], [3.073, -3.554, 7.245], [-1.539, -6.214, 7.251], [-1.539, -2.679, 7.862], [3.068, -5.342, 7.858], [1.525, -2.672, 7.864], [-0.009, -0.006, 7.879], [0.01, -5.323, 7.879], [1.533, -7.988, 7.896], [1.522, -2.676, 9.751], [3.068, -5.34, 9.742], [-1.537, -2.672, 9.769], [-0.004, -0.009, 9.796], [0.025, -5.312, 9.777], [1.528, -7.982, 9.819], [4.606, -6.224, 10.376], [-1.507, -6.228, 10.352], [3.057, -3.57, 10.36], [3.058, -8.882, 10.452], [-0.003, -3.548, 10.467], [1.539, -6.202, 10.513], [-1.692, -3.753, 12.38], [3.514, -6.458, 12.44], [-1.185, -6.38, 12.635], [2.812, -3.942, 12.632], [1.079, -5.769, 13.054], [0.647, -3.045, 13.221], [1.953, -8.493, 13.288], [5.865, -5.759, 13.383], [4.436, -7.671, 14.617], [-0.195, -7.641, 14.619], [-1.012, -4.926, 14.671], [3.653, -5.015, 14.712], [0.562, -1.637, 15.69], [1.32, -4.296, 15.604], [2.105, -6.934, 15.608], [2.876, -9.595, 15.729], [-0.227, -6.195, 16.855], [3.596, -3.526, 16.858], [4.37, -6.222, 16.894], [-0.991, -3.538, 16.903], [2.878, -8.107, 18.012], [-2.485, -5.504, 18.037], [1.335, -2.791, 18.006], [2.085, -5.426, 17.985], [-0.904, -2.068, 19.206], [-0.136, -4.735, 19.204], [0.623, -7.374, 19.158], [4.475, -4.714, 19.146], [1.363, -1.341, 20.344], [2.144, -3.978, 20.313], [2.895, -6.619, 20.272], [3.658, -9.311, 20.289]]}}], "notes_on_the_results": {"notes": ["in 2 of its 4 cells the two crystals have mixed, so the interface isn't abrupt: the barrier there is that of the mixed layer found, and not of the contact's own crystal and face, and the interface energy includes the heat of that reaction, as far as this thin cell and short search let it go", "the search could add or remove atoms at the chemical potentials given, as if from a reservoir, and the interface energy includes what that gained; had the two crystals been their only source, with pure elements left over, the same cells would give 1.82 J/m², or less if those elements reacted in turn"]}, "run_times": ["structure search with the learned potential PET-MAD, 6 runs (140 to 188 atoms): 647 to 938 s each on 16 vCPUs (AMD EPYC, Intel Xeon).", "r²SCAN relaxation in our DFT code, 4 runs (140 to 188 atoms): 110 to 398 s each on 16 vCPUs (AMD EPYC).", "r²SCAN single point in our DFT code (185 atoms): 1,072 s on 16 vCPUs (AMD EPYC).", "r²SCAN single point in our DFT code, 3 runs (140 to 188 atoms): 120 to 370 s each on 16 vCPUs (AMD EPYC)."]}